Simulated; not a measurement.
{"formula": "NaGaSi2O6", "space_group": "C2/c", "property": "electric field gradients and quadrupole couplings", "method": {"name": "r²SCAN", "program": "dft", "known_error": "In our tests on 74 crystals, 83 quadrupole couplings of various elements lay typically 10% from the measured ones, and within 25% four times in five, though small ones can be far off."}, "notes": ["The gradients are for atoms at rest. Vzz is the tensor's principal value of largest size. A coupling is the size of eQVzz/h, for the isotope's tabulated quadrupole moment Q (Stone, IAEA, INDC(NDS)-0833, 2021). A site's number counts its element's sites in the structure's order.", "The remaining notes are on the crystal's structure and ground state.", "The gap in r²SCAN is typically 20 to 30% too narrow, by our tests."], "values": {"sites": {"Na": {"Vzz_1e21_V_per_m2": 1.34, "asymmetry": 0.08, "isotope": "23Na", "quadrupole_coupling_size_MHz": 3.37, "highest_NQR_line_MHz": 1.69}, "Ga": {"Vzz_1e21_V_per_m2": -0.97, "asymmetry": 0.14, "Vzz_axis": "at 48° to its shortest bond (to O)", "isotope": "69Ga", "quadrupole_coupling_size_MHz": 3.99, "highest_NQR_line_MHz": 2.0}, "Si": {"Vzz_1e21_V_per_m2": -3.09, "asymmetry": 0.18}, "O1": {"Vzz_1e21_V_per_m2": -6.43, "asymmetry": 0.64, "isotope": "17O", "quadrupole_coupling_size_MHz": 3.98, "highest_NQR_line_MHz": 1.12}, "O2": {"Vzz_1e21_V_per_m2": 8.23, "asymmetry": 0.13, "isotope": "17O", "quadrupole_coupling_size_MHz": 5.09, "highest_NQR_line_MHz": 1.52}, "O3": {"Vzz_1e21_V_per_m2": 8.67, "asymmetry": 0.18, "isotope": "17O", "quadrupole_coupling_size_MHz": 5.36, "highest_NQR_line_MHz": 1.6}}}, "structure": {"cell": {"a": 9.566, "b": 8.696, "c": 5.277, "beta": 107.73}, "sites": [["Na", "4e", 0, 0.2001, 0.25], ["Ga", "4e", 0, 0.5976, 0.25], ["Si", "8f", 0.2087, 0.0913, 0.7668], ["O", "8f", 0.1121, 0.4215, 0.1341], ["O", "8f", 0.1408, 0.2592, 0.6965], ["O", "8f", 0.1472, 0.0098, 0.9914]], "relaxed_in": "r²SCAN", "starting_structure": "a measured one from the Crystallography Open Database"}, "ground_state": {"method": "r²SCAN", "program": "dft", "energy_above_hull_meV_per_atom": 0, "magnetic_order": "none"}, "notes_on_the_results": {"notes": ["By Löwdin's projections, Ga's p orbital along the axis of Vzz holds 0.42 electrons, and the two across it 0.42 each on average. These counts move charge from anions to cations, so they compare only between sites with like neighbours, and to about 0.03 electron. In our tests an imbalance of under 0.2 electron followed the gradient poorly."]}, "run_times": {"this_property": ["r²SCAN single point with electric field gradients (20 atoms, 175 k-points): 6 s on 16 vCPUs (AMD EPYC).", "r²SCAN single point (20 atoms, 175 k-points): 6 s on 16 vCPUs (AMD EPYC).", "Together these used 3.2 vCPU-minutes."]}}